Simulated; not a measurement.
{"formula": "K", "space_group": "Im-3m", "property": "the elastic constants, and the bulk, shear and Young's moduli", "method": {"name": "small strains, starting from the crystal as relaxed in vdW-DF2", "program": "VASP 6.6.1", "run_in": "vdW-DF2", "as_run": ["VASP strained the relaxed crystal, in vdW-DF2."], "in_general": "The cell is strained slightly along each independent direction, its atoms are relaxed, and the elastic constants are read from the stresses, in the ground state's own method and magnetic order. The moduli are Hill's means for a dense polycrystal at 0 K. They say how a perfect crystal gives at first, and nothing of when it yields or breaks. Our DFT code, VASP or ABINIT gives the forces and stresses, and our own scripts fit the constants to them. Outside our DFT code they also relax the atoms, and they correct VASP's stress for its cutoff."}, "notes": ["VASP strained the relaxed crystal, in vdW-DF2."], "caution": "Some of these results are doubtful; see the notes after them.", "structure": {"cell": {"a": 5.173}, "sites": [["K", "2a", 0, 0, 0]], "relaxed_in": "vdW-DF2", "starting_structure": "a measured one from the Crystallography Open Database"}, "values": {"bulk_modulus_in_GPa": 4.0, "shear_modulus_in_GPa": 1.2, "Young's_modulus_in_GPa": 3.2}, "notes_on_the_results": {"notes": ["Elastic constants in GPa (atoms relaxed under strains of about 2%): C₁₁ = 4.4, C₁₂ = 3.8, C₄₄ = 2.7.", "A polycrystal, by Hill's mean: bulk modulus 4.0 GPa, shear modulus 1.2 GPa, Young's modulus 3.2 GPa, Poisson's ratio 0.37. The crystal is so anisotropic that the mean is only a rough guide, since Reuss's and Voigt's bounds put the shear modulus between 0.6 and 1.7 GPa."]}, "run_times": {"this_calculation": ["The learned potential PET-OMat, finite-difference Hessian to precondition DFT's relaxation, 2 runs (1 atom): 1 s each on 4 vCPUs (AMD EPYC).", "VASP, vdW-DF2 relaxation in a fixed cell for the elastic constants, 2 runs (1 atom, 18×18×18 k-mesh, 1 step): 2.5 to 2.8 min each on 4 vCPUs (AMD EPYC).", "Together these used 21 vCPU-minutes."]}}